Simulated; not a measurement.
{"formula": "NiRhCuSn", "space_group": "F-43m", "property": "orbital make-up of the electronic states", "method": {"name": "r²SCAN, with Löwdin's projections of the states", "program": "our DFT code", "known_error": "In our tests on 61 crystals, our DFT code and VASP agreed within 0.05 eV on a centre and 1 point on a share nine times in ten, but another choice of orbitals often changes a share by 10 to 60% of itself, and typically moves a centre by 0.1 eV, or by 0.3 for an early metal's d and 0.7 for a metal's p."}, "notes": ["Our DFT code projects the states on free atoms' orbitals, made orthogonal by Löwdin's method, and our own script averages over energy, so counts and shares are approximate.", "The values leave out spin–orbit coupling."], "caution": "The crystal's structure or ground state is in some doubt; see the notes after the results.", "structure": {"cell": {"a": 6.056}, "sites": [["Ni", "4a", 0, 0, 0], ["Rh", "4b", 0.5, 0.5, 0.5], ["Cu", "4c", 0.25, 0.25, 0.25], ["Sn", "4d", 0.75, 0.75, 0.75]], "relaxed_in": "r²SCAN", "starting_structure": "a calculated one from the Alexandria database"}, "values": {"filled_shells": null, "shares_at_the_fermi_level_percent": null}, "ground_state": {"method": "r²SCAN", "program": "our DFT code", "energy_above_hull_meV_per_atom": 52, "magnetic_order": "ferromagnetic", "kind_of_order_is_decided_in_this_method": false}, "notes_on_the_results": {"notes": ["A run for this analysis departs from the ground state's: a moment differs by 0.18 μB. So one of the two isn't converged, or they are in different states. For that reason its figures, which follow, don't count as the crystal's values. Filled states per atom, of the shells that this analysis covers, with their centre, and in brackets their mean energies around the 10% and the 90% mark: Ni 3d, 9.0 electrons at −1.81 eV (−3.57 to −0.89); Rh 4d, 8.6 electrons at −2.82 eV (−5.09 to −0.99); Cu 3d, 9.8 electrons at −2.82 eV (−4.12 to −1.45); Sn 5s, 1.3 electrons at −8.85 eV (−10.25 to −4.23); Sn 5p, 2.9 electrons at −4.45 eV (−6.47 to −1.57). Energies are from the Fermi level, and states are counted down to −12 eV, or −17 for Sn 5s and Sn 5p. A shell may have gaps between its marks, and a little weight in a distant band can pull either one far out.", "A run for this analysis departs from the ground state's: a moment differs by 0.18 μB. So one of the two isn't converged, or they are in different states. For that reason its figures, which follow, don't count as the crystal's values. States at the Fermi level, per eV and per atom of each element: Ni 3d 0.827, Rh 4d 0.824, Cu 3d 0.100, Sn 5s 0.031 and Sn 5p 0.392. So the states there are 34% Ni 3d, 34% Rh 4d, 4% Cu 3d, 1% Sn 5s, 16% Sn 5p and 10% in other orbitals. All the states, of both spins, per eV and atom: 0.605 at the Fermi level. Below it they average 0.494 over 0.3 eV and 1.085 over 1.5 eV, and above it 0.577 and 0.400. Within 1.5 eV of the Fermi level, and averaged over about 0.1 eV, that density is highest (2.61) at −1.10 eV, and stays above half of that from −1.43 to −0.88 eV. It is lowest (0.25) at −0.45 eV.", "The remaining notes are on the crystal's structure and ground state.", "The magnetic order is undecided, since the lowest states are too close to rank with confidence. DFT often gives a metal weak moments that the real one lacks, so this one's may not be real."]}, "run_times": {"this_property": ["Our DFT code, r²SCAN single point with density of states, 4 runs (4 atoms, 19×19×19 k-mesh for the density of states, spin-polarised): from 68 s (10×10×10 k-mesh) to 2.7 min (15×15×15 k-mesh) on 4 vCPUs (AMD EPYC), summing to 7.5 min."]}}